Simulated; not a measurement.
{"material": "amorphous Si₅₉B₂₃Ti₁₈ oxide", "nominal_atomic_percent": {"B": 7.97, "O": 65.34, "Si": 20.45, "Ti": 6.24}, "how_its_cells_were_made": "The learned potential PET-MAD-S 1.6 cooled 6 melts of about 100 atoms (starting temperature 4200 to 4500 K) at 120 K/ps, with its pressure corrected to DFT's, to 45% of their starting temperature, and then to 300 K in a few ps. VASP, in r²SCAN+rVV10 without spin, then relaxed each glass's atoms and volume at 0 K. Springs kept the hot anions from pairing. So fast a quench leaves more disorder than a real glass has, and the composition may really crystallise or unmix.", "cell": "Number 2 of 6. One cell's values scatter about the glass's.", "atoms_in_the_cell": {"B": 8, "O": 64, "Si": 20, "Ti": 6}, "structure": {"method": "A learned potential's quench, last relaxed in r²SCAN+rVV10 by our DFT code.", "cubic_cell_side_angstrom": 11.534, "positions_angstrom": {"B": [[7.13, 7.19, 5.85], [6.99, 4.02, 8.83], [2.32, 11.21, 5.12], [11.12, 7.34, 6.83], [3.04, 3.48, 3.41], [9.87, 11.24, 4.33], [0.7, 2.98, 2.81], [8.32, 1.34, 5.01]], "O": [[1.85, 10.09, 5.74], [4.46, 9.15, 4.33], [8.9, 0.05, 10.64], [7.39, 0.62, 8.59], [10.65, 6.54, 7.86], [10.9, 5.01, 10.11], [10.03, 4.79, 1.01], [8.0, 6.54, 5.03], [10.4, 11.05, 5.58], [6.37, 5.17, 8.45], [3.3, 7.96, 6.34], [2.77, 9.98, 0.03], [9.54, 10.56, 8.34], [7.35, 1.2, 5.99], [5.01, 8.52, 0.14], [0.76, 10.89, 10.26], [2.41, 8.64, 2.7], [7.58, 7.82, 6.99], [7.3, 9.68, 9.38], [4.23, 4.02, 3.02], [9.08, 2.46, 4.96], [3.78, 5.16, 8.44], [5.03, 11.17, 11.17], [2.41, 0.87, 5.77], [9.92, 0.98, 1.29], [2.42, 9.62, 8.23], [1.21, 5.08, 8.18], [0.58, 6.25, 1.89], [5.21, 7.49, 8.51], [8.64, 0.28, 4.19], [4.42, 10.26, 2.03], [5.98, 3.79, 1.02], [0.5, 8.82, 0.48], [3.46, 4.37, 0.56], [7.22, 3.78, 10.15], [0.5, 3.3, 0.34], [2.05, 3.18, 2.48], [11.43, 4.03, 3.1], [10.39, 3.89, 7.85], [10.46, 7.44, 5.63], [0.72, 8.06, 7.02], [0.44, 2.63, 5.8], [2.64, 3.04, 7.27], [10.65, 10.91, 3.26], [9.76, 2.67, 10.82], [7.39, 3.17, 7.83], [2.8, 3.27, 4.72], [4.96, 6.2, 1.61], [2.84, 7.08, 0.26], [5.04, 6.07, 10.6], [9.5, 1.6, 7.37], [0.26, 1.7, 2.96], [0.79, 11.32, 1.29], [3.43, 0.62, 9.31], [7.56, 1.86, 0.42], [10.09, 4.9, 5.46], [3.11, 1.46, 0.23], [0.69, 0.43, 7.81], [5.31, 2.15, 10.52], [9.9, 6.22, 3.27], [5.43, 9.53, 6.77], [2.74, 11.1, 3.82], [5.8, 7.24, 5.51], [2.36, 3.37, 9.83]], "Si": [[4.22, 0.96, 10.68], [9.05, 1.39, 0.01], [4.47, 6.99, 0.26], [10.85, 5.33, 2.31], [8.27, 10.96, 9.29], [10.65, 3.94, 11.3], [4.34, 9.96, 0.45], [5.07, 5.95, 8.99], [9.59, 6.3, 4.86], [6.51, 2.9, 11.31], [3.46, 9.76, 3.23], [2.07, 8.9, 6.82], [4.73, 8.46, 5.74], [11.16, 0.46, 2.17], [4.7, 4.59, 1.58], [7.83, 1.67, 7.46], [1.17, 10.26, 0.14], [11.16, 5.14, 8.51], [2.51, 4.16, 8.43], [2.05, 2.44, 5.9]], "Ti": [[1.92, 11.22, 8.89], [10.3, 3.27, 6.13], [2.3, 3.1, 0.08], [6.42, 8.73, 8.05], [10.54, 0.07, 7.28], [1.56, 7.67, 1.39]]}}, "density": {"method": "The volume that VASP's r²SCAN+rVV10 gave after the learned potential's quench.", "known_error": "It was 4% from the measured density (root mean square) in 45 oxide glasses and dense films.", "g_per_cm3": 2.12}, "thermal_conductivity": {"method": "Calculated by the harmonic theory of Allen and Feldman, in r²SCAN+rVV10 without spin, by our plane-wave PAW DFT code. That relaxed the cell's atoms again at its volume, to 0.003 eV/Å, and found its force constants by perturbation theory, at 500 eV and Γ. They were interpolated to 4×4×4 wavevectors, with the long-ranged forces of the Born charges. A mode's diffusivity sums its couplings to the others by the heat flux, and we gave that sum's delta function a Gaussian's standard deviation of 1.6 meV, which is four spacings of the lower half of the modes. The modes have Bose–Einstein statistics, and the structure is frozen at every temperature. Anharmonicity, the long free paths of sound waves, any electrons' heat and a film's interfaces are left out.", "known_error": "It usually reads low, and it failed its check on films. For about 55 bulk oxide glasses at room temperature, it gave a median 0.8 of the measured value, and 0.65 to 1.1 for eight in ten. About a quarter of those were measured as diffusivities, which we multiplied by our own heat capacities. For 19 oxide and nitride films the median was 0.8 too, but that range was 0.5 to 1.6, and it predicted the changes between one laboratory's films no better than assuming none. In–Zn and In–Ga–Zn oxides read 0.45 to 0.75, and no oxide of Hf or Zr could be checked. Other temperatures are nearly unchecked, and the cold values can be much lower still, as Si₃N₄'s was at 100 K.", "at_300_k_w_per_m_k": 0.687, "along_x_y_and_z_at_300_k_w_per_m_k": [0.614, 0.66, 0.788], "by_temperature_w_per_m_k": {"100 K": 0.369, "150 K": 0.491, "200 K": 0.576, "250 K": 0.639, "300 K": 0.687, "400 K": 0.757, "500 K": 0.802, "600 K": 0.832}}, "dielectric_response": {"method": "Perturbation theory in r²SCAN+rVV10 by our DFT code, on a shifted 2×2×2 mesh, with the ions' part from the harmonic modes at Γ. One soft mode can dominate that part in a cell.", "known_error": "These weren't themselves checked against measurements. In 356 oxide cells both constants were a median 2% above those of a method in VASP, whose static constant erred by about 25% against measured oxides. That one was 1.6 to 1.8 times too high for five of nine films with much La or Zr, and only 0.4 to 0.6 of the four highest measured constants, those of Nb₂O₅, SrTa₂O₆, LaLuO₃ and a bismuth borate.", "electronic_dielectric_constant": 2.28, "static_dielectric_constant": 4.12, "mean_born_charges_e": {"B": 2.23, "O": -1.67, "Si": 3.37, "Ti": 3.6}}, "run_times": ["r²SCAN+rVV10 relaxation, perturbation theory with a field and Allen–Feldman sums in our DFT code (98 atoms): 457 s on 16 vCPUs (AMD EPYC)."]}